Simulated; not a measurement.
{"formula": "HfZr2Sn", "space_group": "P4/mmm", "property": "electric field gradients and quadrupole couplings", "method": {"name": "r²SCAN", "program": "dft", "known_error": "In our tests on 74 crystals, 83 quadrupole couplings of various elements lay typically 10% from the measured ones, and within 25% four times in five, though small ones can be far off."}, "notes": ["The gradients are for atoms at rest. Vzz is the tensor's principal value of largest size. A coupling is the size of eQVzz/h, for the isotope's tabulated quadrupole moment Q (Stone, IAEA, INDC(NDS)-0833, 2021).", "Spin–orbit coupling is left out, which can move the gradients at and beside Hf and Sn. In our tests it moved some heavy elements' by next to nothing, and Bi's in Bi₂Se₃ by over half."], "caution": "Some of these results are doubtful; see the notes after them.", "structure": {"cell": {"a": 4.422, "c": 4.508}, "sites": [["Hf", "1a", 0, 0, 0], ["Zr", "2e", 0, 0.5, 0.5], ["Sn", "1c", 0.5, 0.5, 0]], "relaxed_in": "r²SCAN", "starting_structure": "a calculated one from the Alexandria database"}, "values": {"sites": {"Hf": {"Vzz_1e21_V_per_m2": -22.8, "asymmetry": 0.0, "Vzz_axis": "along c", "isotope": "177Hf", "quadrupole_coupling_size_MHz": 1854, "highest_NQR_line_MHz": 397}, "Zr": {"Vzz_1e21_V_per_m2": -6.94, "asymmetry": 0.26, "isotope": "91Zr", "quadrupole_coupling_size_MHz": 29.5, "highest_NQR_line_MHz": 8.75}, "Sn": {"Vzz_1e21_V_per_m2": -1.66, "asymmetry": 0.0}}}, "ground_state": {"method": "r²SCAN", "program": "dft", "energy_above_hull_meV_per_atom": 79, "magnetic_order": "none"}, "notes_on_the_results": {"notes": ["At Zr and Sn, a coarser mesh of k-points may change the gradient by up to a quarter, or by 0.04 × 10²¹ V/m² where it is small."]}, "run_times": {"this_property": ["r²SCAN single point with electric field gradients (4 atoms, 11,016 k-points): 21 s on 16 vCPUs (AMD EPYC).", "r²SCAN single point with electric field gradients (4 atoms, 4,394 k-points): 25 s on 4 vCPUs (AMD EPYC).", "Together these used 7.3 vCPU-minutes."]}}